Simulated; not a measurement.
{"formula": "Na2InBS4", "space_group": "I-4", "property": "relaxed structure and formation energy", "method": {"name": "r²SCAN", "program": "dft", "known_error": "On compounds other than oxides and halides in our tests, it missed measured formation enthalpies by 0.06 eV per atom and volumes by 1.6% on average. Its competing phases and elements may have used any of our builds. Put on one zero, their energies agreed within 0.13 meV per atom in nine of ten, but about one magnetic run in fifty ended in another state."}, "notes": ["A learned potential took the relaxation's first steps, and DFT finished it. No distortion of lower symmetry was looked for, except any that an order of spins or orbitals brings, so the crystal may be unstable against one.", "The hull is built from a list of measured and predicted phases of these elements, in the same method. Most of those were relaxed by a learned potential and then loosely by DFT, which in a few left the potential's cell as it was.", "A label such as Na1 counts that element's sites, in the structure's order.", "Our list of phases has no other structure of this formula, so none was compared.", "The gap in r²SCAN is typically 20 to 30% too narrow, by our tests."], "values": {"formation_energy_eV_per_atom": -0.937, "energy_above_hull_meV_per_atom": 73, "cohesive_energy_eV_per_atom": 3.76, "band_gap_eV": 3.08, "gap_is_direct": true, "least_direct_gap_eV": 3.08, "density_g_per_cm3": 2.9, "volume_Å3_per_atom": 21.49, "magnetic_order": "none", "dimensions_of_bonding": 3, "is_polar": false, "nearest_neighbours_Å": {"B–S": 1.94, "In–S": 2.47, "Na–S": 2.68}, "neighbours": {"Na1": "4 S at 2.68 Å [NaS₄ tetrahedron, angles 102 to 126°]", "Na2": "4 S at 2.92 Å [NaS₄, with angles of 97 and 140°]", "In": "4 S at 2.47 Å [InS₄ tetrahedron, angles 104 to 121°]", "B": "4 S at 1.94 Å", "S": "1 B at 1.94 Å, 1 In at 2.47 Å and 2 Na at 2.68 and 2.92 Å"}, "shortest_distances_of_other_pairs_Å": {"Na–Na": 3.82, "Na–In": 3.82}, "lowest_mixture_of_other_formulas": [{"formula": "NaInS2", "space_group": "R-3m", "share_of_atoms": 0.5, "formation_energy_eV_per_atom": -1.107, "structure_is_from": "the Materials Project"}, {"formula": "Na3B5S9", "space_group": "I4_1/acd", "share_of_atoms": 0.354, "formation_energy_eV_per_atom": -0.824, "structure_is_from": "the Materials Project"}, {"formula": "Na3BS3", "space_group": "C2/c", "share_of_atoms": 0.146, "formation_energy_eV_per_atom": -1.13, "structure_is_from": "the Materials Project"}], "energy_above_that_mixture_meV_per_atom": 73}, "structure": {"cell": {"a": 6.237, "c": 8.84}, "sites": [["Na", "2a", 0, 0, 0], ["Na", "2c", 0, 0.5, 0.25], ["In", "2b", 0, 0, 0.5], ["B", "2d", 0, 0.5, 0.75], ["S", "8g", 0.1755, 0.2976, 0.6376]], "relaxed_in": "r²SCAN", "before_relaxation": {"source": "a calculated one from the Alexandria database", "space_group": "I-4", "cell": {"a": 6.235, "c": 9.069}, "sites": [["Na", "2a", 0, 0, 0], ["Na", "2c", 0, 0.5, 0.25], ["In", "2b", 0, 0, 0.5], ["B", "2d", 0, 0.5, 0.75], ["S", "8g", 0.1757, 0.2977, 0.6399]]}}, "notes_on_the_results": {"notes": ["Through its 4 S, each Na shares corners with 4 Na (Na–S–Na 86°), 4 In and 4 B. Through its 4 S, In shares corners with 8 Na and 4 B. Through its 4 S, B shares corners with 8 Na and 4 In.", "The formation energy is relative to bcc Na, tetragonal In, α-rhombohedral B and orthorhombic S₈.", "No moments survive from a start with parallel spins.", "The band gap is direct, at Γ."]}, "run_times": {"relaxation_and_ground_state": ["The learned potential PET-MAD, first guess at the structure, which DFT may not use (8 atoms): 10 s on 4 vCPUs (AMD EPYC).", "r²SCAN single point, 2 runs (8 atoms): 13 s (4×4×4 k-mesh, spin-polarised) and 15 s (6×6×6 k-mesh) on 4 vCPUs (Intel Xeon).", "r²SCAN relaxation (8 atoms, 4×4×4 k-mesh, 5 steps): 15 s on 4 vCPUs (Intel Xeon).", "r²SCAN single point with band energies, 2 runs (8 atoms, 4×4×4 k-mesh): 7 s (bands at 3 k-points) and 14 s (bands at 62 k-points) on 4 vCPUs (Intel Xeon).", "Together these used 4.9 vCPU-minutes."]}}